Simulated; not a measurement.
{"formula": "Li3(TeO3)(OH)", "space_group": "P2_1/m", "property": "dielectric response", "method": {"name": "r²SCAN perturbation theory for the field, and r²SCAN+rVV10 finite displacements for the vibrations, at 0 K", "program": "dft"}, "notes": ["Harmonic stretches of bonds to H lie several per cent above the real ones.", "Any group that turns in the real crystal, and would add to the static permittivity, is held here in one orientation.", "The indices and the reflectance, at normal incidence, hold well below the gap and above the vibrations, and the polarisability is by Clausius and Mossotti's relation. A single permittivity is a mean over directions, and the single index and the reflectance follow from the mean electronic permittivity. The principal indices are listed lowest first, and the birefringence is their spread.", "Tensors have x along a and y in the plane of a and b, and a Born tensor is that of the atom at its site's listed position, with a row for each direction of the field. An element's sites are numbered in the structure's order.", "The listed frequencies are harmonic, at Γ and transverse, with each degenerate set given once. Stability away from Γ wasn't calculated.", "The values leave out spin–orbit coupling.", "The remaining notes are on the crystal's structure and ground state.", "The gap in r²SCAN+rVV10 is typically 20 to 30% too narrow, by our tests."], "structure": {"cell": {"a": 5.388, "b": 6.299, "c": 6.55, "beta": 113.53}, "sites": [["Li", "2e", 0.2195, 0.25, 0.1508], ["Li", "4f", 0.2468, 0.5165, 0.8433], ["H", "2e", 0.0411, 0.25, 0.458], ["Te", "2e", 0.6728, 0.25, 0.6744], ["O", "2e", 0.0505, 0.25, 0.8144], ["O", "2e", 0.9806, 0.25, 0.2984], ["O", "4f", 0.4032, 0.5257, 0.1735]], "relaxed_in": "r²SCAN+rVV10", "starting_structure": "a measured one from the Crystallography Open Database"}, "values": {"static_permittivity": 5.9, "electronic_permittivity": 2.91, "ionic_permittivity": 2.99, "refractive_index": 1.71, "principal_refractive_indices": [1.662, 1.727, 1.731], "birefringence": 0.069, "reflectance_below_the_gap": 0.068, "electronic_polarisability_Å3_per_formula_unit": 9.47, "static_permittivity_tensor": [[6.2, 0, 0.14], [0, 6.25, 0], [0.14, 0, 5.27]], "electronic_permittivity_tensor": [[2.98, 0, 0.01], [0, 3.0, 0], [0.01, 0, 2.76]], "born_charges_e": [{"site": "Li1", "mean": 1.07, "tensor": [[0.82, 0, 0.19], [0, 1.24, 0], [0.04, 0, 1.16]]}, {"site": "Li2", "mean": 1.06, "tensor": [[1.16, 0.15, -0.06], [-0.11, 0.95, 0.12], [-0.02, 0.01, 1.07]]}, {"site": "H", "mean": 0.37, "tensor": [[0.55, 0, -0.14], [0, 0.34, 0], [-0.07, 0, 0.22]]}, {"site": "Te", "mean": 2.6, "tensor": [[2.81, 0, 0.06], [0, 3.03, 0], [0.03, 0, 1.98]]}, {"site": "O1", "mean": -1.55, "tensor": [[-2.12, 0, -0.59], [0, -1.15, 0], [-0.21, 0, -1.38]]}, {"site": "O2", "mean": -1.43, "tensor": [[-1.6, 0, 0.01], [0, -1.45, 0], [0.03, 0, -1.25]]}, {"site": "O3", "mean": -1.59, "tensor": [[-1.39, 0.34, 0.29], [0.48, -1.95, -0.64], [0.11, -0.13, -1.43]]}], "infrared_active_frequencies_cm-1": [129, 181, 192, 225, 255, 274, 336, 347, 357, 375, 391, 440, 444, 462, 463, 489, 523, 535, 552, 683, 701, 733, 771, 3780], "permittivity_that_each_adds": [0.24, 0.18, 0.13, 0.01, 0.01, 0.0, 0.14, 0.0, 0.09, 0.01, 0.01, 0.39, 0.44, 0.56, 0.06, 0.15, 0.07, 0.0, 0.05, 0.18, 0.19, 0.07, 0.04, 0.0], "other_optical_frequencies_cm-1": [94, 102, 132, 137, 137, 200, 203, 212, 267, 345, 351, 357, 382, 397, 426, 468, 474, 484, 494, 521, 587, 643, 674, 706, 743, 780, 3778], "highest_polar_longitudinal_frequency_cm-1": 3783}, "ground_state": {"method": "r²SCAN+rVV10", "program": "dft", "energy_above_hull_meV_per_atom": 0, "magnetic_order": "none"}, "notes_on_the_results": {"notes": ["Light that passes straight through the layers has indices of 1.727 and 1.731, which differ by 0.004.", "For a field straight across the layers the static permittivity is 5.27. Of the 2.99 that the ions add to the mean permittivity, 0.56 comes from the vibration at 462 cm⁻¹ (kinetic energy 72% Li and 27% O), 0.44 from that at 444 cm⁻¹ (87% Li and 12% O) and 0.39 from that at 440 cm⁻¹ (87% Li). The lowest vibration that adds 0.1 or more is at 129 cm⁻¹ (62% O, 21% Te and 15% Li), and adds 0.24. The polar vibrations' mean frequency, weighted by what each adds and taken over inverse squares, is 294 cm⁻¹.", "The lowest optical vibration's kinetic energy is 73% Te and 23% O, and the highest one's 94% H.", "The structure's symmetry forbids piezoelectricity."], "on_the_method": {"known_error": "In our tests against measurements, in r²SCAN, electronic permittivities of main-group and closed-shell compounds were typically 4% too high (65 crystals), and static ones under 20 were 4% off (85, mostly measured at room temperature), but no tested crystal was molecular or hydrogen-bonded."}}, "run_times": {"this_property": ["r²SCAN+rVV10 finite-difference Γ-point phonons with their ground state (18 atoms, 48 k-points): 67 s on 16 vCPUs (AMD EPYC).", "r²SCAN DFPT permittivity and Born charges with their ground state (18 atoms, 48 k-points, further k-points of its own for the field's response): 9 s on 16 vCPUs (AMD EPYC).", "Together these used 20 vCPU-minutes."]}}